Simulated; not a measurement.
{"formula": "Zn2Sn2SbAs3", "space_group": "C2", "property": "infrared spectrum", "method": {"name": "r²SCAN+rVV10, from the harmonic vibrations at Γ and the Born charges, with the response to a field in r²SCAN", "program": "dft", "known_error": "In our tests of r²SCAN on 200 measured infrared and Raman lines of 41 crystals, half of the frequencies were within 1.6% and nine in ten within 7%, soft ones worst, but no intensity was compared with a measurement."}, "notes": ["By symmetry, the optical modes are 10A + 11B, seen in both Raman and infrared spectra.", "Only a few kinds of bond are examined in naming a mode's motion, so it may also stretch others.", "The lines are at their harmonic, transverse frequencies. Stability away from Γ wasn't calculated. Intensities are areas, averaged over directions and for a mole of the formula as it's written. A relative one has the largest as 100. Brackets give the direction of the field that is absorbed. Only the main shares of the kinetic energy are given.", "The remaining notes are on the crystal's structure and ground state.", "The ground state's two gaps alone don't show whether spin–orbit coupling has inverted the bands.", "With spin–orbit coupling a gap in r²SCAN+rVV10 is usually too narrow, unless the bands are inverted, so it needn't be nearer the real one than the gap without."], "caution": "Some of these results are doubtful; see the notes after them.", "structure": {"cell": {"a": 13.328, "b": 5.943, "c": 5.956, "beta": 116.46}, "sites": [["Zn", "4c", 0.1314, 0, 0.8672], ["Sn", "4c", 0.1276, 0.4761, 0.3874], ["Sb", "2a", 0, 0.7682, 0], ["As", "2b", 0, 0.2106, 0.5], ["As", "4c", 0.2498, 0.7372, 0.7707]], "relaxed_in": "r²SCAN+rVV10", "starting_structure": "a calculated one from the Open Quantum Materials Database"}, "values": {"infrared_active_lines": 21, "strongest_line_cm-1": null}, "ground_state": {"method": "r²SCAN+rVV10", "program": "dft", "energy_above_hull_meV_per_atom": 14, "magnetic_order": "none"}, "notes_on_the_results": {"notes": ["In r²SCAN+rVV10 the least direct gap is only 0.17 eV, under our limit of 0.3 eV, below which the response to a field may not be converged. So the spectrum's numbers are only as calculated, and none but the number of lines counts as a value.", "The second strongest line, at 237 cm⁻¹, is 89% as strong as the strongest, so a small error could make them change places.", "The Born charges, as means over directions and each element's atoms, are 1.84 for Zn, 2.22 for Sn, −1.59 for Sb and −2.18 for As. A line's dipole needn't follow from the mean Born charges, since their principal values run from −2.10 to −1.31 for Sb and from −2.68 to −1.80 for As.", "The highest longitudinal wave lies at 247 cm⁻¹.", "Spin–orbit coupling more than halves the gap in r²SCAN+rVV10, so these values, which leave it out, may be far off.", "The remaining notes are on the crystal's structure and ground state.", "In r²SCAN+rVV10, a gap as narrow as this crystal's is often half the real one, or less."]}, "run_times": {"this_property": ["r²SCAN+rVV10 finite-difference Γ-point phonons with their ground state (8 atoms, 200 k-points): 2.9 min on 16 vCPUs (AMD EPYC).", "r²SCAN DFPT permittivity and Born charges with their ground state (8 atoms, 200 k-points, 11×11×11 k-mesh for the density and further k-points of its own for the field's response): 4.4 min on 16 vCPUs (AMD EPYC).", "Together these used 1.9 vCPU-hours."]}}